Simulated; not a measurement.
{"series": "Capture at the levels of Ge_Al–Y_Al in α-Al₂O₃", "what_changes": "the charge", "about": "These values are gathered from the members' own records, and the series may have further members that aren't given here. A pair of members is compared in the methods that have both. The methods disagree on it if two put it in opposite orders, each by more than any stated margin, and it's otherwise too close to tell if one is within that margin. Signs are counted likewise. A percentage is null where the mean size is within the margin. Agreement between methods doesn't show that they're right.", "quantities": [{"quantity": "the level above the valence band, in eV", "methods_and_checks": ["DFT, in supercells of 120 to 224 sites, with the screened hybrid HSE06, r²SCAN with 1/ε∞ of exact exchange (DD-r²SCAN), the middle-range hybrid HISS and plain r²SCAN. Each has its own band edges and its own curves, along the line between the two charges' minima. A small v is a vacancy. HSE06's levels passed their lab check, missing 55 measured ones, mostly in Si, Ge and GaN, by 0.13 eV on average (10% of the gap), while HISS's and r²SCAN's failed it. HSE06's differences within a host missed by 0.14 eV, nearly their own mean size, its only three in oxides were about 0.4 eV too shallow, and no gate oxide or silicon nitride was checked."], "members": [{"member": "(+1/0)", "note": "0 is never the stable charge.", "HSE06": 6.06, "DD-r²SCAN": 7.26, "HISS": 6.84, "r²SCAN": 5.22}, {"member": "(0/-1)", "note": "0 is never the stable charge. Its own record has further notes.", "HSE06": 5.19, "DD-r²SCAN": 6.38, "HISS": 5.85, "r²SCAN": 4.45}, {"member": "(-1/-2)", "note": "-2 is never the stable charge.", "HSE06": 7.36, "DD-r²SCAN": 8.42, "HISS": 8.05, "r²SCAN": 6.54}, {"member": "(-2/-3)", "note": "-2 is never the stable charge. Its own record has further notes.", "HSE06": 7.33, "DD-r²SCAN": 8.44, "HISS": 7.99, "r²SCAN": 6.62}], "agreement": {"margin": 0.03, "all methods": {"on_each_member's_sign": {"agree": 4, "disagree": 0}, "on_each_pair's_order": {"agree": 5}}, "DD-r²SCAN against HSE06": {"on_each_member's_sign": {"agree": 4, "disagree": 0}, "on_each_pair's_order": {"agree": 5, "disagree": 0}, "mean_difference": 1.14, "mean_absolute_difference_as_percent_of_the_mean_size": 17.6, "mean_absolute_difference_in_changes_between_members_as_percent_of_their_mean_size": 6.4}, "HISS against HSE06": {"on_each_member's_sign": {"agree": 4, "disagree": 0}, "on_each_pair's_order": {"agree": 5, "disagree": 0}, "mean_difference": 0.698, "mean_absolute_difference_as_percent_of_the_mean_size": 10.8, "mean_absolute_difference_in_changes_between_members_as_percent_of_their_mean_size": 5.0}, "r²SCAN against HSE06": {"on_each_member's_sign": {"agree": 4, "disagree": 0}, "on_each_pair's_order": {"agree": 5, "disagree": 0}, "mean_difference": -0.778, "mean_absolute_difference_as_percent_of_the_mean_size": 12.0, "mean_absolute_difference_in_changes_between_members_as_percent_of_their_mean_size": 6.0}}}, {"quantity": "the mean of the two charges' relaxation energies, in eV", "methods_and_checks": ["DFT, in supercells of 120 to 224 sites, with the screened hybrid HSE06, r²SCAN with 1/ε∞ of exact exchange (DD-r²SCAN), the middle-range hybrid HISS and plain r²SCAN. Each has its own band edges and its own curves, along the line between the two charges' minima. A small v is a vacancy. These missed their lab check: 20 in HSE06, mostly in GaN, were too large by 0.17 eV on average (53% of their mean), as an offset and not a factor, though changes within a host were good to 28%."], "members": [{"member": "(+1/0)", "note": "0 is never the stable charge. HSE06's and r²SCAN's rest on an extended curve.", "HSE06": 2.03, "DD-r²SCAN": 2.45, "HISS": 2.39, "r²SCAN": 1.95}, {"member": "(0/-1)", "note": "0 is never the stable charge. Its own record has further notes.", "HSE06": 1.72, "DD-r²SCAN": 1.85, "HISS": 1.87, "r²SCAN": 1.65}, {"member": "(-1/-2)", "note": "-2 is never the stable charge. HSE06's and r²SCAN's rest on an extended curve.", "HSE06": 1.78, "DD-r²SCAN": 2.04, "HISS": 2.02, "r²SCAN": 1.7}, {"member": "(-2/-3)", "note": "-2 is never the stable charge. Its own record has further notes.", "HSE06": 1.91, "DD-r²SCAN": 2.06, "HISS": 2.06, "r²SCAN": 1.85}], "agreement": {"margin": 0.03, "all methods": {"on_each_member's_sign": {"agree": 4, "disagree": 0}, "on_each_pair's_order": {"agree": 5, "disagree": 0}}, "DD-r²SCAN against HSE06": {"on_each_member's_sign": {"agree": 4, "disagree": 0}, "on_each_pair's_order": {"agree": 5, "disagree": 0}, "mean_difference": 0.24, "mean_absolute_difference_as_percent_of_the_mean_size": 12.9, "mean_absolute_difference_in_changes_between_members_as_percent_of_their_mean_size": 92.5}, "HISS against HSE06": {"on_each_member's_sign": {"agree": 4, "disagree": 0}, "on_each_pair's_order": {"agree": 6, "disagree": 0}, "mean_difference": 0.225, "mean_absolute_difference_as_percent_of_the_mean_size": 12.1, "mean_absolute_difference_in_changes_between_members_as_percent_of_their_mean_size": 67.9}, "r²SCAN against HSE06": {"on_each_member's_sign": {"agree": 4, "disagree": 0}, "on_each_pair's_order": {"agree": 6, "disagree": 0}, "mean_difference": -0.0725, "mean_absolute_difference_as_percent_of_the_mean_size": 3.9, "mean_absolute_difference_in_changes_between_members_as_percent_of_their_mean_size": 6.6}}}, {"quantity": "the classical barrier to capturing an electron, in eV, where the level is in the gap and the curves give one under 2.5", "methods_and_checks": ["DFT, in supercells of 120 to 224 sites, with the screened hybrid HSE06, r²SCAN with 1/ε∞ of exact exchange (DD-r²SCAN), the middle-range hybrid HISS and plain r²SCAN. Each has its own band edges and its own curves, along the line between the two charges' minima. A small v is a vacancy. These missed their lab check: half of 16 in HSE06 were 0.12 to 2.3 eV where the measured activation energy is under 0.09, so a high one doesn't show that the real capture is slow."], "members": [{"member": "(+1/0)", "note": "0 is never the stable charge. HSE06's, DD-r²SCAN's, HISS's and r²SCAN's rest on an extended curve.", "HSE06": 0.0, "DD-r²SCAN": 0.07, "HISS": 0.02, "r²SCAN": 0.0}, {"member": "(0/-1)", "note": "0 is never the stable charge. Its own record has further notes."}, {"member": "(-1/-2)", "note": "-2 is never the stable charge. DD-r²SCAN's and HISS's rest on an extended curve.", "DD-r²SCAN": 0.04, "HISS": 0.09}, {"member": "(-2/-3)", "note": "-2 is never the stable charge. Its own record has further notes.", "DD-r²SCAN": 0.01, "HISS": 0.06}]}, {"quantity": "the classical barrier to capturing a hole, in eV, where the level is in the gap and the curves give one under 2.5", "methods_and_checks": ["DFT, in supercells of 120 to 224 sites, with the screened hybrid HSE06, r²SCAN with 1/ε∞ of exact exchange (DD-r²SCAN), the middle-range hybrid HISS and plain r²SCAN. Each has its own band edges and its own curves, along the line between the two charges' minima. A small v is a vacancy. These missed their lab check: half of 16 in HSE06 were 0.12 to 2.3 eV where the measured activation energy is under 0.09, so a high one doesn't show that the real capture is slow."], "members": [{"member": "(+1/0)", "note": "0 is never the stable charge. HSE06's is over 2.5."}, {"member": "(0/-1)", "note": "0 is never the stable charge. Its own record has further notes. HSE06's is over 2.5."}, {"member": "(-1/-2)", "note": "-2 is never the stable charge. HSE06's is over 2.5."}, {"member": "(-2/-3)", "note": "-2 is never the stable charge. Its own record has further notes. HSE06's is over 2.5."}]}]}